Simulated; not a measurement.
{"formula": "TaMn8Ru3", "space_group": "P3m1", "property": "magnetic ground state among collinear orders", "method": {"name": "r²SCAN", "program": "dft", "known_error": "On metals of V to Ni other than oxides and halides in our tests, it told rightly whether a magnet has a net moment or is an antiferromagnet in 82 of 96, made strong magnets' net moments 14% too large on average, and gave moments to 13 of 22 that have no magnetic order. Its competing phases and elements may have used any of our builds. Put on one zero, their energies agreed within 0.13 meV per atom in nine of ten, but about one magnetic run in fifty ended in another state."}, "notes": ["The moments are spins alone, and a site's is that within a sphere whose radius is about 0.4 of its atom's shortest bond.", "A label such as Mn1 counts that element's sites, in the structure's order.", "The values with spin–orbit coupling rest on a further run, with no atom moved and the spins started along c. All the others leave it out.", "Plain r²SCAN's moments in the antiferromagnetic metals that we tested were about right where the measured ones are large, but 1 to 2 μB too high where those are about 2 μB or less. Plain r²SCAN also gives moments, small or large, to many metals that have no magnetic order."], "caution": "Some of these results are doubtful; see the notes after them.", "structure": {"cell": {"a": 4.834, "c": 7.801}, "sites": [["Ta", "1a", 0, 0, 0], ["Mn", "1b", "1/3", "2/3", 0.0677], ["Mn", "1b", "1/3", "2/3", 0.5684], ["Mn", "3d", 0.1598, 0.8402, 0.3217], ["Mn", "3d", 0.5074, 0.4926, 0.813], ["Ru", "1a", 0, 0, 0.6459], ["Ru", "1c", "2/3", "1/3", 0.1354], ["Ru", "1c", "2/3", "1/3", 0.4975]], "relaxed_in": "r²SCAN", "starting_structure": "a calculated one from the Alexandria database"}, "values": {"magnetic_order": "antiferromagnetic", "kind_of_order_is_decided_in_this_method": true, "net_moment_μB_per_formula_unit": 0.0, "site_moments_μB": {"Ta": [0.19, -0.19], "Mn1": [2.83, -2.83], "Mn2": [2.87, -2.87], "Mn3": [2.99, -2.99, 2.65, -2.65], "Mn4": [2.86, -2.86, 2.61, -2.61], "Ru1": [0.16, -0.16], "Ru2": [0.08, -0.08], "Ru3": [0.09, -0.09]}, "with_spin_orbit": {"sizes_of_spin_moments_μB": {"Ta": 0.19, "Mn": {"from": 2.6, "to": 2.98}, "Ru": 0.11}}, "without_it_on_the_same_k_points": {"sizes_of_spin_moments_μB": {"Ta": 0.19, "Mn": {"from": 2.61, "to": 2.98}, "Ru": 0.11}}, "list_of_orders": [{"order": "the ground state's order (spins opposed in 2/3 of the Mn4–Mn4 pairs at 2.31 Å, all of the Mn2–Mn4 pairs at 2.40 Å, all of the Mn2–Mn3 pairs at 2.41 Å and all of the Mn1–Mn3 pairs at 2.46 Å)", "energy_meV_per_magnetic_atom": -243}, {"order": "spins opposed in 2/3 of the Mn4–Mn4 pairs at 2.31 Å, 1/3 of the Mn2–Mn4 pairs at 2.40 Å, 2/3 of the Mn2–Mn3 pairs at 2.41 Å and 2/3 of the Mn1–Mn3 pairs at 2.46 Å", "energy_meV_per_magnetic_atom": -115}, {"order": "spins opposed in none of the Mn4–Mn4 pairs at 2.31 Å, all of the Mn2–Mn4 pairs at 2.40 Å, all of the Mn2–Mn3 pairs at 2.41 Å and all of the Mn1–Mn3 pairs at 2.46 Å", "energy_meV_per_magnetic_atom": -81}, {"order": "spins opposed in none of the Mn4–Mn4 pairs at 2.31 Å, all of the Mn2–Mn4 pairs at 2.40 Å, all of the Mn2–Mn3 pairs at 2.41 Å and none of the Mn1–Mn3 pairs at 2.46 Å", "energy_meV_per_magnetic_atom": 0}]}, "ground_state": {"method": "r²SCAN", "program": "dft", "energy_above_hull_meV_per_atom": 196}, "notes_on_the_results": {"notes": ["By their coarse meshes of k-points, the list's energies can be several meV off.", "Spins are opposed in 2/3 of the Mn4–Mn4 pairs at 2.31 Å and in 2/3 of the Mn3–Mn3 pairs at 2.32 Å.", "This is the lowest state found from 67 collinear starts. The list's distances and energies, per Mn, are from rougher runs with fewer k-points, on one structure close to the final one. With the two compared states relaxed and with the full k-points, this state lies 219 meV per Mn below the state that parallel spins led to. Some spins of a parallel start turned over by themselves, so there is no relaxed parallel state to compare with. The list leaves out further states, from −25 up.", "By our own fit to the orders' energies, the couplings compete. So a non-collinear order, which this search leaves out, may be lower.", "In its magnetic order, a distortion strains the crystal by up to 0.7% and shifts atoms by up to 0.08 Å, which is averaged out in the structure that is given."]}}